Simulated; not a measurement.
{"formula": "Rb2LiCmI6", "space_group": "Fm-3m", "property": "refractive index and optical absorption", "method": {"name": "r²SCAN+rVV10 by independent particles, moved to HSE06's gap, without excitons, local fields, phonons or spin–orbit coupling", "program": "dft", "known_error": "We have no test on magnets, and in our tests on 54 other crystals with direct gaps over 1.2 eV, it missed the refractive index measured below the gap by 3% on average."}, "notes": ["Spin–orbit coupling, which is left out, narrows the band gap by an estimated 0.36 eV, and may move the onsets by as much.", "The onsets share the error of HSE06's gap. We have no test on such magnets, and in our tests on four magnetic dioxides of actinides HSE06 missed the measured gap by 0.3 eV on average.", "The remaining notes are on the crystal's structure and ground state.", "Nearly all the compounds of Cm from which the hull is built are copies of like elements' compounds, so a missing competing phase is likelier than usual.", "The gap of a halide in r²SCAN+rVV10 is typically 25 to 35% too narrow, by our tests.", "With spin–orbit coupling a gap in r²SCAN+rVV10 is usually too narrow, so it needn't be nearer the real one than the gap without.", "r²SCAN+rVV10 can choose the wrong magnetic order, or give one to a crystal that really has none."], "caution": "Some of these results are doubtful; see the notes after them.", "structure": {"cell": {"a": 11.891}, "sites": [["Rb", "8c", 0.25, 0.25, 0.25], ["Li", "4a", 0, 0, 0], ["Cm", "4b", 0.5, 0.5, 0.5], ["I", "24e", 0.2445, 0, 0]], "relaxed_in": "r²SCAN+rVV10", "starting_structure": "a guess, made by putting other elements into another crystal's structure, with its cell estimated from like compounds, by learned potentials and a fit to DFT's volumes"}, "values": {"refractive_index_at_long_wavelengths": 1.89, "electronic_permittivity": 3.56, "refractive_index_at_589_nm": 1.94, "abbe_number": 23, "onset_of_direct_absorption_at_1_per_μm_eV": 4.13, "onset_above_band_gap_eV": 0.11, "onset_of_direct_absorption_at_10_per_μm_eV": 5.04, "direct_absorption_at_589_nm_per_μm": 0, "efficiency_of_an_ideal_solar_cell_0.5_μm_thick_by_direct_absorption_percent": 0.0}, "ground_state": {"method": "r²SCAN+rVV10", "program": "dft", "energy_above_hull_meV_per_atom": 51, "magnetic_order": "antiferromagnetic", "kind_of_order_is_decided_in_this_method": false}, "notes_on_the_results": {"notes": ["Every transition is moved up by 1.25 eV, which makes the least direct gap 4.02 eV, as in HSE06. That is also its band gap.", "The transition across r²SCAN+rVV10's least direct gap is forbidden or nearly so: its Kane energy 2|p|²/m is under 0.01 eV. The first transition at that point whose mean Kane energy is 1 eV or more lies 0.97 eV higher.", "Up to 11 eV, the mean ε₂, smoothed by 0.1 eV, has peaks of 3.7 at 5.4 eV and 7.6 at 8.4 eV.", "In a magnet one shift for all transitions is crude, and those within an ion's own shell, which colour many such crystals, are missing. If p, d or f levels of Cm and I form a band edge, spin–orbit coupling mixes them, which can brighten a weak or forbidden transition, though not one that parity forbids. r²SCAN+rVV10 misplaces the f levels of Cm, so the transitions from or to them are unreliable.", "The order of its spins splits polarisations that the given structure makes alike, so the spread of the onsets is unsure, and the birefringence may owe something to that order.", "The remaining notes are on the crystal's structure and ground state.", "The magnetic order is undecided, since the lowest states are too close to rank with confidence. The spins lie 8.4 Å or more apart and hardly couple, so they would be paramagnetic at all but the lowest temperatures.", "The ground state's band edges weren't searched for again with spin–orbit coupling, so its gap with that may be too wide."]}, "run_times": {"this_property": ["HSE06 single point with band energies (20 atoms, 8 k-points, bands at 3 k-points, spin-polarised): 4.6 min on 32 vCPUs (Intel Xeon).", "r²SCAN+rVV10 single point with independent-particle optics, 2 runs (20 atoms, 64 k-points, spin-polarised): 60 s (1 k-point for the optics, 77 empty bands) and 35 min (163 empty bands, k·p interpolation between the k-points) on 16 vCPUs (Intel Xeon).", "Together these used 12 vCPU-hours."]}}